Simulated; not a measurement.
{"material": "amorphous Si₈₃B₁₇ oxynitride with 26% N", "nominal_atomic_percent": {"B": 6.31, "N": 16.35, "O": 46.54, "Si": 30.8}, "how_its_cells_were_made": "The learned potential PET-MAD-S 1.6 cooled 6 melts of about 99 atoms (starting temperature 4000 to 4500 K) at 110 to 120 K/ps, with its pressure corrected to DFT's, to 45% of their starting temperature, and then to 300 K in a few ps. VASP, in r²SCAN+rVV10 without spin, then relaxed each glass's atoms and volume at 0 K. Springs kept the hot anions from pairing. So fast a quench leaves more disorder than a real glass has, and the composition may really crystallise or unmix.", "cell": "Number 4 of 6. One cell's values scatter about the glass's.", "atoms_in_the_cell": {"B": 6, "N": 16, "O": 47, "Si": 31}, "structure": {"method": "A learned potential's quench, last relaxed in r²SCAN+rVV10 by our DFT code.", "cubic_cell_side_angstrom": 10.979, "positions_angstrom": {"B": [[5.31, 5.9, 5.06], [1.07, 5.2, 4.89], [6.9, 6.7, 1.78], [4.66, 3.84, 8.05], [6.2, 8.15, 7.68], [3.08, 1.27, 10.55]], "N": [[0.21, 9.26, 4.22], [8.91, 0.17, 9.37], [8.92, 10.57, 3.01], [9.95, 4.73, 1.97], [5.63, 2.8, 8.4], [1.97, 0.54, 3.03], [9.51, 7.52, 2.75], [5.97, 2.35, 4.9], [1.62, 3.02, 1.62], [8.83, 2.48, 3.59], [4.55, 9.27, 0.01], [3.37, 3.48, 7.77], [7.37, 8.97, 10.42], [6.08, 0.36, 9.6], [4.04, 2.56, 2.96], [8.45, 8.42, 4.8]], "O": [[2.62, 8.39, 4.66], [8.82, 5.37, 4.32], [3.16, 6.56, 2.8], [7.96, 6.22, 1.05], [0.95, 4.42, 3.77], [5.13, 5.15, 7.99], [1.54, 4.61, 6.01], [10.31, 0.48, 6.96], [7.1, 3.96, 2.9], [8.03, 0.34, 0.62], [1.63, 8.74, 0.32], [7.69, 4.45, 7.84], [1.1, 8.34, 6.75], [10.46, 6.94, 0.23], [1.92, 0.78, 0.18], [1.39, 5.58, 1.33], [4.56, 4.82, 4.64], [4.26, 8.85, 2.71], [0.15, 8.43, 9.15], [0.72, 6.54, 4.85], [6.25, 8.52, 6.36], [6.54, 9.59, 2.04], [6.44, 5.72, 5.81], [1.2, 2.17, 7.02], [5.02, 0.61, 7.02], [4.84, 7.12, 4.74], [5.77, 7.19, 1.22], [8.03, 1.78, 7.45], [6.76, 10.72, 5.06], [4.27, 0.27, 4.53], [6.9, 7.03, 8.07], [3.86, 4.64, 1.21], [3.15, 2.54, 5.19], [8.23, 10.05, 7.03], [1.72, 0.01, 5.68], [2.75, 8.49, 8.96], [5.44, 8.9, 8.5], [6.68, 1.2, 2.58], [3.32, 6.89, 0.06], [10.77, 0.94, 4.38], [6.95, 6.75, 3.16], [10.06, 9.48, 0.3], [3.83, 2.17, 0.29], [1.4, 10.58, 8.18], [10.63, 1.24, 1.77], [7.79, 2.6, 9.9], [3.52, 0.92, 9.3]], "Si": [[5.53, 0.72, 5.49], [5.29, 8.73, 1.46], [4.56, 3.25, 4.45], [1.38, 8.96, 8.21], [7.59, 1.01, 10.11], [8.37, 6.92, 3.94], [8.77, 4.19, 3.16], [2.3, 3.28, 6.62], [3.09, 8.42, 10.54], [3.25, 1.29, 3.83], [3.37, 3.14, 1.5], [8.71, 9.87, 10.48], [0.68, 4.39, 2.16], [0.93, 0.6, 7.01], [7.48, 10.85, 2.13], [0.14, 8.36, 10.76], [1.12, 8.07, 5.16], [0.95, 10.81, 4.27], [5.92, 9.59, 9.88], [8.89, 0.39, 7.69], [7.31, 2.97, 8.35], [9.55, 6.39, 1.44], [6.57, 5.59, 7.45], [3.74, 7.73, 3.73], [4.97, 1.22, 8.57], [7.44, 9.4, 5.78], [2.96, 5.97, 1.32], [7.08, 2.44, 3.55], [9.58, 9.03, 3.59], [1.26, 1.35, 1.59], [9.75, 1.12, 3.17]]}}, "density": {"method": "The volume that VASP's r²SCAN+rVV10 gave after the learned potential's quench.", "known_error": "It was 4% from the measured density (root mean square) in 45 oxide glasses and dense films.", "g_per_cm3": 2.4}, "thermal_conductivity": {"method": "Calculated by the harmonic theory of Allen and Feldman, in r²SCAN+rVV10 without spin, by our plane-wave PAW DFT code. That relaxed the cell's atoms again at its volume, to 0.003 eV/Å, and found its force constants by perturbation theory, at 500 eV and Γ. They were interpolated to 4×4×4 wavevectors, with the long-ranged forces of the Born charges. A mode's diffusivity sums its couplings to the others by the heat flux, and we gave that sum's delta function a Gaussian's standard deviation of 1.7 meV, which is four spacings of the lower half of the modes. The modes have Bose–Einstein statistics, and the structure is frozen at every temperature. Anharmonicity, the long free paths of sound waves, any electrons' heat and a film's interfaces are left out.", "known_error": "It usually reads low, and it failed its check on films. For about 55 bulk oxide glasses at room temperature, it gave a median 0.8 of the measured value, and 0.65 to 1.1 for eight in ten. About a quarter of those were measured as diffusivities, which we multiplied by our own heat capacities. For 19 oxide and nitride films the median was 0.8 too, but that range was 0.5 to 1.6, and it predicted the changes between one laboratory's films no better than assuming none. In–Zn and In–Ga–Zn oxides read 0.45 to 0.75, and no oxide of Hf or Zr could be checked. Other temperatures are nearly unchecked, and the cold values can be much lower still, as Si₃N₄'s was at 100 K.", "at_300_k_w_per_m_k": 0.873, "along_x_y_and_z_at_300_k_w_per_m_k": [0.892, 0.954, 0.772], "by_temperature_w_per_m_k": {"100 K": 0.39, "150 K": 0.568, "200 K": 0.698, "250 K": 0.797, "300 K": 0.873, "400 K": 0.98, "500 K": 1.05, "600 K": 1.09}}, "dielectric_response": {"method": "Perturbation theory in r²SCAN+rVV10 by our DFT code, on a shifted 2×2×2 mesh, with the ions' part from the harmonic modes at Γ. One soft mode can dominate that part in a cell.", "known_error": "These weren't themselves checked against measurements. In 356 oxide cells both constants were a median 2% above those of a method in VASP, whose static constant erred by about 25% against measured oxides. That one was 1.6 to 1.8 times too high for five of nine films with much La or Zr, and only 0.4 to 0.6 of the four highest measured constants, those of Nb₂O₅, SrTa₂O₆, LaLuO₃ and a bismuth borate.", "electronic_dielectric_constant": 2.55, "static_dielectric_constant": 4.71, "mean_born_charges_e": {"B": 2.25, "N": -2.02, "O": -1.68, "Si": 3.15}}, "run_times": ["r²SCAN+rVV10 relaxation, perturbation theory with a field and Allen–Feldman sums in our DFT code (100 atoms): 382 s on 16 vCPUs (AMD EPYC)."]}